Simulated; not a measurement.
{"formula": "Hf2Au2Zn15", "space_group": "R-3m", "property": "Bader charges", "method": {"name": "r²SCAN, with Bader's analysis of the density", "program": "our DFT code", "known_error": "In our tests on over 100 crystals, our DFT code's and VASP's mean charges of an element differed by 0.01 e in the median, and by about 0.3 e at most, in perchlorates, where our DFT code's match a calculation with all the electrons."}, "notes": ["Sites are numbered by element in the order of the structure's list, and are given only where an element's atoms differ by 0.05 e or more.", "A Bader charge is not an oxidation state: in a salt it's usually smaller, and in an alloy it also counts how the atoms share the space.", "Our own script averages the atoms' charges, and gives any maximum of the density on a bond between two like atoms of a non-metal or metalloid to those atoms.", "Electrons between the atoms, as in an electride, count as an atom's unless the density has a maximum there.", "The values leave out spin–orbit coupling."], "structure": {"cell": {"a": 8.759, "c": 12.829}, "sites": [["Hf", "6c", 0, 0, 0.342], ["Au", "6c", 0, 0, 0.1126], ["Zn", "9d", 0.5, 0, 0.5], ["Zn", "18f", 0.3033, 0, 0], ["Zn", "18h", 0.1591, 0.8409, 0.485]], "relaxed_in": "r²SCAN", "starting_structure": "a calculated one from the Alexandria database"}, "values": {"mean_charges_e": {"Hf": 1.54, "Au": -0.92, "Zn": -0.08}, "charges_of_unlike_sites_e": {"Zn1": 0.1, "Zn2": -0.13, "Zn3": -0.13}, "mean_basin_volumes_Å3": {"Hf": 16.5, "Au": 21.0, "Zn": 13.9}}, "ground_state": {"method": "r²SCAN", "program": "our DFT code", "energy_above_hull_meV_per_atom": 22, "magnetic_order": "none"}, "run_times": {"this_property": ["Our DFT code, r²SCAN single point with Bader charges (19 atoms, 400 k-points): 36 s on 16 vCPUs (Intel Xeon)."]}}